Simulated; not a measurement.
{"formula": "PdBiAs2", "space_group": "C2/m", "property": "orbital make-up of the electronic states", "method": {"name": "r²SCAN, with Löwdin's projections of the states", "program": "our DFT code", "known_error": "In our tests on 61 crystals, our DFT code and VASP agreed within 0.05 eV on a centre and 1 point on a share nine times in ten, but another choice of orbitals often changes a share by 10 to 60% of itself, and typically moves a centre by 0.1 eV, or by 0.3 for an early metal's d and 0.7 for a metal's p."}, "notes": ["Our DFT code projects the states on free atoms' orbitals, made orthogonal by Löwdin's method, and our own script averages over energy, so counts and shares are approximate.", "A shell's centre is the mean energy of the middle 80% of its filled states, over all its element's atoms, and its marks are the means around their 10% and 90% points. Its count includes its share of the bonds, so a formally empty shell has one too.", "Energies are from the Fermi level, and states are counted down to −12 eV, or −17 for Bi 6s, Bi 6p, As 4s and As 4p. A shell may have gaps between its marks, so its centre is a mean and needn't be a level. Weight in a distant band can pull a mark far out, and the centre too.", "Densities of states are of both spins, and are converged to about 5%, except beside narrow peaks and in dips. Those at the Fermi level are averaged over about 0.1 eV, so beside a steep edge they take in its tail.", "The rest of the states lies in shells that aren't named, such as most elements' outer s, or in no orbital, as between the atoms. Most metals' empty p shells aren't projected on, so their neighbours' counts and shares take in part of that weight.", "These states are calculated without spin–orbit coupling, which would split Bi 6p."], "structure": {"cell": {"a": 11.489, "b": 3.66, "c": 4.458, "beta": 108.71}, "sites": [["Pd", "2a", 0, 0, 0], ["Bi", "2d", 0, 0.5, 0.5], ["As", "4i", 0.2286, 0, 0.1606]], "relaxed_in": "r²SCAN", "starting_structure": "a calculated one from the Alexandria database"}, "values": {"filled_shells": {"Pd 4d": {"electrons_per_atom": 9.2, "centre_eV": -3.34, "lower_mark_eV": -4.8, "upper_mark_eV": -2.0}, "Bi 6s": {"electrons_per_atom": 1.9, "centre_eV": -10.99, "lower_mark_eV": -12.5, "upper_mark_eV": -4.9}, "Bi 6p": {"electrons_per_atom": 2.9, "centre_eV": -3.35, "lower_mark_eV": -6.6, "upper_mark_eV": -0.6}, "As 4s": {"electrons_per_atom": 1.7, "centre_eV": -10.99, "lower_mark_eV": -13.9, "upper_mark_eV": -5.4}, "As 4p": {"electrons_per_atom": 3.3, "centre_eV": -3.54, "lower_mark_eV": -8.4, "upper_mark_eV": -1.1}}, "states_at_the_fermi_level_per_eV_per_atom": 0.32, "mean_states_per_eV_per_atom_in_ranges_from_the_fermi_level": {"−1.5 to 0 eV": 0.38, "−0.3 to 0 eV": 0.33, "0 to 0.3 eV": 0.33, "0 to 1.5 eV": 0.36}, "shares_at_the_fermi_level_percent": {"Bi 6p": 46, "As 4p": 25, "Pd 4d": 17, "As 4s": 4, "Bi 6s": 2, "the rest": 6}, "states_at_the_fermi_level_per_eV_per_atom_of_its_element": {"Pd 4d": 0.21, "Bi 6s": 0.029, "Bi 6p": 0.59, "As 4s": 0.026, "As 4p": 0.16}}, "ground_state": {"method": "r²SCAN", "program": "our DFT code", "energy_above_hull_meV_per_atom": 102, "magnetic_order": "none"}, "notes_on_the_results": {"notes": ["Within 1.5 eV of the Fermi level the density of states, per eV and atom and averaged over about 0.1 eV, is highest (0.62) at the lower end of that range. Within 1.5 eV of the Fermi level it is lowest (0.31) at +0.65 eV."]}, "run_times": {"this_property": ["Our DFT code, r²SCAN single point with density of states (4 atoms, 900 k-points, 5,776-point k-mesh for the density of states): 22 s on 16 vCPUs (AMD EPYC)."]}}